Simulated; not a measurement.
{"formula": "V6O13", "space_group": "C2/m", "property": "optical response and colour of a metal", "method": {"name": "r²SCAN+U (U = 1 eV on V)", "program": "dft", "known_error": "In our tests on 21 metals, its reflectance near 633 nm missed the measured one by 4 percentage points in the median, but by 19 to 28 in copper, TiN and AuAl₂, and in an earlier test by 38 in VN."}, "notes": ["The spectrum is that of independent particles, without local fields or spin–orbit coupling. The free electrons' damping isn't calculated, but taken as 0.1 eV. The transitions between bands are smeared by 0.1 eV, and their lifetimes, which would smooth peaks and dips, are left out.", "A reflectance is a flat surface's at normal incidence, and the colour is that of its mirror reflection in daylight. They and ε are means over polarisations. The film is free-standing and has that mean ε, and the sunlight is AM1.5G. The sphere is far smaller than the wavelength, and a value for a range is a mean over photon energy. The dip is the lowest clear local minimum from 390 to 750 nm, and its place is only rough.", "These are the figures of the magnetic order that is given, and can change much with that order. The plasma energy and colour can be far off if the moments are false.", "The lowest plasmon is taken as the first energy at which ε₁ rises through zero with an ε₂ under 2, or under 5 if that zero is sharp. The strongest peak of energy loss can lie far higher.", "The remaining notes are on the crystal's structure and ground state.", "r²SCAN+U can choose the wrong magnetic order, or give one to a crystal that really has none.", "A U can give moments to a compound with one d electron that really has none, as it does the metal SrVO₃, and VO₂, whose ions really pair."], "caution": "The crystal's structure or ground state is in some doubt; see the notes after the results.", "values": {"unscreened_plasma_energy_of_free_electrons_eV": 1.3, "least_unscreened_plasma_energy_over_polarisations_eV": 0.17, "polarisation_of_plasmon_and_onset": "in the direction in which the crystal conducts best", "lowest_plasmon_eV": 0.79, "interband_onset_eV": null, "width_of_clear_window_above_plasmon_eV": 0.04, "reflectance_percent": {"450 nm": 22, "550 nm": 19, "633 nm": 26, "650 nm": 26}, "permittivity_at_633_nm": {"ε1": 4.8, "ε2": 3.4}, "dip_in_reflectance": {"wavelength_nm": 520, "reflectance_percent": 18}, "interband_ε2": {"0.5 eV": 1.9, "0.75 eV": 1.4, "1 eV": 5.2, "1.25 eV": 6.3, "1.5 eV": 4.2, "2 eV": 3.2, "3 eV": 2.9, "5 eV": 7.2}, "colour_CIELAB": {"L*": 52, "a*": 9, "b*": -2, "C*": 9}, "sunlight_absorbed_by_an_opaque_piece_percent": 74, "daylight_through_a_10_nm_film_percent": 72, "width_of_hyperbolic_range_eV": 0.41, "absorption_of_a_small_sphere_in_water_um2_per_um3": {"400 to 700 nm": 8.5, "700 to 1350 nm": 4.7}, "mean_interband_ε2_from_800_to_2500_nm": 3.9}, "structure": {"cell": {"a": 11.917, "b": 3.662, "c": 10.145, "beta": 100.83}, "sites": [["V", "4i", 0.0868, 0, 0.6386], ["V", "4i", 0.1474, 0, 0.0019], ["V", "4i", 0.2125, 0, 0.364], ["O", "2a", 0, 0, 0], ["O", "4i", 0.0607, 0, 0.4069], ["O", "4i", 0.1135, 0, 0.8033], ["O", "4i", 0.1772, 0, 0.1987], ["O", "4i", 0.2482, 0, 0.591], ["O", "4i", 0.3196, 0, 0.9991], ["O", "4i", 0.3806, 0, 0.3852]], "relaxed_in": "r²SCAN+U (U = 1 eV on V)", "starting_structure": "a measured one from the Crystallography Open Database"}, "ground_state": {"method": "r²SCAN+U", "program": "dft", "energy_above_hull_meV_per_atom": 0, "magnetic_order": "ferromagnetic", "kind_of_order_is_decided_in_this_method": false}, "notes_on_the_results": {"notes": ["The free electrons' plasma energy is 1.30 eV (2.1 along b, 0.7 along a and 0.2 perpendicular to the ab plane). The plasmon is given for light polarised in the direction in which the crystal conducts best. With the transitions between bands, the lowest plasmon lies at 0.79 eV, where that polarisation's ε₁ rises through zero and ε₂, with the free electrons' part, is 1.8.", "Up to 8 eV, the mean ε₂ of the transitions between bands has local peaks of 7.0 at 1.2 eV and 7.7 at 4.2 eV. For light polarised in the direction in which the crystal conducts best, the ε₂ of the transitions between bands is already over 1 at 0.3 eV, the lowest energy that is looked at, so no onset is given. But it falls under 1 higher up. Counting only energies below 5 eV, it stays there longest from 0.60 eV, and that stretch ends at 0.82 eV. It stays under 1 from the plasmon up to 0.82 eV, which is a clear window of 0.04 eV, less than the transitions are smeared by.", "At 633 nm, by axis, ε is −0.34 + 4.9i along a, 5.6 + 1.3i along b and 9.2 + 4.1i perpendicular to the ab plane. Depending on the polarisation, the reflectance runs from 17 to 32%, a contrast of 15 points.", "Between 0.5 and 5 eV, a small sphere of it in water absorbs with its most prominent peak at 0.67 eV, where its cross-section for each volume is 11 μm² per μm³ and ε is −3.3 + 2.2i for the polarisation that absorbs most. By 5 eV that cross-section has risen further, to 37. The sphere's plasmon needs ε₁ near −3.5 and a small ε₂.", "From 0.3 eV, the lowest energy that is looked at, to 0.71 eV the crystal is hyperbolic: ε₁ is negative for one polarisation and positive for another, and in both larger in size than ε₂. The loss matters least at 0.56 eV, where ε is −8.2 + 3.8i along b and 8.0 + 0.41i at 5° from c. Its upper end is set by the negative ε₁, where ε is −1.7 + 1.9i along b.", "The remaining notes are on the crystal's structure and ground state.", "The magnetic order is undecided, since the lowest states are too close to rank with confidence.", "The crystal comes out as a metal with its U, which suits insulators: a U favours moments, and an order of charges or orbitals that would open a gap can be missed."]}, "run_times": {"this_property": ["r²SCAN+U single point with independent-particle optics (19 atoms, 648 k-points, 101 empty bands, spin-polarised): 3.0 h on 16 vCPUs (AMD EPYC)."]}}